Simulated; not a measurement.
{"series": "Core levels after adsorption of water and the alcohols, ROH, on bare Ir(111)", "what_changes": "the group R", "about": "These values are gathered from the members' own records, and the series may have further members that aren't given here. A pair of members is compared in the methods that have both. The methods disagree on it if two put it in opposite orders, each by more than any stated margin, and it's otherwise too close to tell if one is within that margin. Signs are counted likewise. A percentage is null where the mean size is within the margin. Agreement between methods doesn't show that they're right.", "quantities": [{"quantity": "O 1s binding energy from the Fermi level, in eV", "methods_and_checks": ["Plane-wave PAW DFT in VASP 6.6.1, as the difference of total energies with and without a core hole, corrected on a surface for the hole's periodic images. Each functional takes the same structure, which r²SCAN+rVV10 in our DFT code relaxed, mostly from a learned potential's proposal. Each element's binding energies are tied to one measured line, so the functionals' agreement on their size shows little, and it's their changes between members that test them. The runs have a frozen core, and on our test molecules r²SCAN's 2p shifts of Al, Si, P and S were on average 6 to 7% larger than all-electron PySCF's, by up to 0.6 eV, and some metals' were off by as large a share or more. A small shift whose initial- and final-state parts nearly cancel can be off by a larger one. A member with unlike atoms of an element gives the sort that its note names. Unless the quantity names an element, that atom can be of another element from one member to the next, as the one that binds comes first. Outside metals each face has its own zero, its vacuum level, so a change of binding energy between faces includes that of their potentials, and spectra wouldn't show it as it stands. Members can differ in their site and coverage, and their own records have the known errors."], "members": [{"member": "H2O", "note": "1s of O in H2O, bonded to 2 H, and to Ir of the surface", "r²SCAN": 533.13, "RPBE": 533.09, "PBEsol": 533.04}, {"member": "MeOH", "note": "1s of O in MeOH, bonded to H and C, and to Ir of the surface", "r²SCAN": 532.93, "RPBE": 532.93, "PBEsol": 532.93}, {"member": "EtOH", "note": "1s of O in EtOH, bonded to H and C, and to Ir of the surface", "r²SCAN": 532.65, "RPBE": 532.66, "PBEsol": 532.66}, {"member": "iPrOH", "note": "1s of O in iPrOH, bonded to H and C, and to Ir of the surface", "r²SCAN": 532.54, "RPBE": 532.55, "PBEsol": 532.55}, {"member": "tBuOH", "note": "1s of O in tBuOH, bonded to H and C, and to Ir of the surface; its sort is unchecked against measurements", "r²SCAN": 532.39, "RPBE": 532.4, "PBEsol": 532.41}], "agreement": {"margin": 0.1, "all methods": {"on_each_member's_sign": {"agree": 5, "disagree": 0}, "on_each_pair's_order": {"agree": 10, "disagree": 0}}, "RPBE against r²SCAN": {"on_each_member's_sign": {"agree": 5, "disagree": 0}, "on_each_pair's_order": {"agree": 10, "disagree": 0}, "mean_difference": -0.002, "mean_absolute_difference_as_percent_of_the_mean_size": 0.0, "mean_absolute_difference_in_changes_between_members_as_percent_of_their_mean_size": 5.9}, "PBEsol against r²SCAN": {"on_each_member's_sign": {"agree": 5, "disagree": 0}, "on_each_pair's_order": {"agree": 10, "disagree": 0}, "mean_difference": -0.01, "mean_absolute_difference_as_percent_of_the_mean_size": 0.0, "mean_absolute_difference_in_changes_between_members_as_percent_of_their_mean_size": 12.3}}}, {"quantity": "shift of the named atom's line from the free molecule's, in eV", "methods_and_checks": ["Plane-wave PAW DFT in VASP 6.6.1, as the difference of total energies with and without a core hole, corrected on a surface for the hole's periodic images. Each functional takes the same structure, which r²SCAN+rVV10 in our DFT code relaxed, mostly from a learned potential's proposal. Each element's binding energies are tied to one measured line, so the functionals' agreement on their size shows little, and it's their changes between members that test them. The runs have a frozen core, and on our test molecules r²SCAN's 2p shifts of Al, Si, P and S were on average 6 to 7% larger than all-electron PySCF's, by up to 0.6 eV, and some metals' were off by as large a share or more. A small shift whose initial- and final-state parts nearly cancel can be off by a larger one. A member with unlike atoms of an element gives the sort that its note names. Unless the quantity names an element, that atom can be of another element from one member to the next, as the one that binds comes first. Outside metals each face has its own zero, its vacuum level, so a change of binding energy between faces includes that of their potentials, and spectra wouldn't show it as it stands. Members can differ in their site and coverage, and their own records have the known errors."], "members": [{"member": "H2O", "note": "1s of O in H2O, bonded to 2 H, and to Ir of the surface; counted from free H2O's O bonded to 2 H", "r²SCAN": -1.21, "RPBE": -1.46, "PBEsol": -1.22}, {"member": "MeOH", "note": "1s of O in MeOH, bonded to H and C, and to Ir of the surface; counted from free MeOH's O bonded to H and C", "r²SCAN": -0.61, "RPBE": -0.8, "PBEsol": -0.61}, {"member": "EtOH", "note": "1s of O in EtOH, bonded to H and C, and to Ir of the surface; counted from free EtOH's O bonded to H and C", "r²SCAN": -0.55, "RPBE": -0.72, "PBEsol": -0.53}, {"member": "iPrOH", "note": "1s of O in iPrOH, bonded to H and C, and to Ir of the surface; counted from free iPrOH's O bonded to H and C", "r²SCAN": -0.39, "RPBE": -0.55, "PBEsol": -0.37}, {"member": "tBuOH", "note": "1s of O in tBuOH, bonded to H and C, and to Ir of the surface; counted from free tBuOH's O bonded to H and C; its sort is unchecked against measurements", "r²SCAN": -0.33, "RPBE": -0.48, "PBEsol": -0.29}], "agreement": {"margin": 0.1, "all methods": {"on_each_member's_sign": {"agree": 5, "disagree": 0}, "on_each_pair's_order": {"agree": 8, "disagree": 0, "too_close_to_tell": 2}}, "RPBE against r²SCAN": {"on_each_member's_sign": {"agree": 5, "disagree": 0}, "on_each_pair's_order": {"agree": 8, "disagree": 0, "too_close_to_tell": 2}, "mean_difference": -0.184, "mean_absolute_difference_as_percent_of_the_mean_size": 29.8, "mean_absolute_difference_in_changes_between_members_as_percent_of_their_mean_size": 11.6}, "PBEsol against r²SCAN": {"on_each_member's_sign": {"agree": 5, "disagree": 0}, "on_each_pair's_order": {"agree": 8, "disagree": 0, "too_close_to_tell": 2}, "mean_difference": 0.014, "mean_absolute_difference_as_percent_of_the_mean_size": 2.9, "mean_absolute_difference_in_changes_between_members_as_percent_of_their_mean_size": 6.1}}}, {"quantity": "shift from the substrate's own line, of a surface atom that the species has changed, in eV", "methods_and_checks": ["Plane-wave PAW DFT in VASP 6.6.1, as the difference of total energies with and without a core hole, corrected on a surface for the hole's periodic images. Each functional takes the same structure, which r²SCAN+rVV10 in our DFT code relaxed, mostly from a learned potential's proposal. Each element's binding energies are tied to one measured line, so the functionals' agreement on their size shows little, and it's their changes between members that test them. The runs have a frozen core, and on our test molecules r²SCAN's 2p shifts of Al, Si, P and S were on average 6 to 7% larger than all-electron PySCF's, by up to 0.6 eV, and some metals' were off by as large a share or more. A small shift whose initial- and final-state parts nearly cancel can be off by a larger one. A member with unlike atoms of an element gives the sort that its note names. Unless the quantity names an element, that atom can be of another element from one member to the next, as the one that binds comes first. Outside metals each face has its own zero, its vacuum level, so a change of binding energy between faces includes that of their potentials, and spectra wouldn't show it as it stands. Members can differ in their site and coverage, and their own records have the known errors."], "members": [{"member": "H2O", "note": "4f7/2 of surface Ir bonded to 9 Ir, and to O of the species", "r²SCAN": -0.17, "RPBE": -0.19, "PBEsol": -0.17}, {"member": "MeOH", "note": "4f7/2 of surface Ir bonded to 9 Ir, and to O of the species", "r²SCAN": -0.15, "RPBE": -0.17, "PBEsol": -0.15}, {"member": "EtOH", "note": "4f7/2 of surface Ir bonded to 9 Ir, and to O of the species", "r²SCAN": -0.17, "RPBE": -0.19, "PBEsol": -0.17}, {"member": "iPrOH", "note": "4f7/2 of surface Ir bonded to 9 Ir, and to O of the species", "r²SCAN": -0.16, "RPBE": -0.18, "PBEsol": -0.16}, {"member": "tBuOH", "note": "4f7/2 of surface Ir bonded to 9 Ir, and to O of the species; its sort is unchecked against measurements", "r²SCAN": -0.2, "RPBE": -0.21, "PBEsol": -0.19}], "agreement": {"margin": 0.1, "all methods": {"on_each_member's_sign": {"agree": 5, "disagree": 0}, "on_each_pair's_order": {"agree": 0, "disagree": 0, "too_close_to_tell": 10}}, "RPBE against r²SCAN": {"on_each_member's_sign": {"agree": 5, "disagree": 0}, "on_each_pair's_order": {"agree": 0, "disagree": 0, "too_close_to_tell": 10}, "mean_difference": -0.018, "mean_absolute_difference_as_percent_of_the_mean_size": 10.6, "mean_absolute_difference_in_changes_between_members_as_percent_of_their_mean_size": null}, "PBEsol against r²SCAN": {"on_each_member's_sign": {"agree": 5, "disagree": 0}, "on_each_pair's_order": {"agree": 0, "disagree": 0, "too_close_to_tell": 10}, "mean_difference": 0.002, "mean_absolute_difference_as_percent_of_the_mean_size": 1.2, "mean_absolute_difference_in_changes_between_members_as_percent_of_their_mean_size": null}}}, {"quantity": "C 1s binding energy from the Fermi level, in eV", "methods_and_checks": ["Plane-wave PAW DFT in VASP 6.6.1, as the difference of total energies with and without a core hole, corrected on a surface for the hole's periodic images. Each functional takes the same structure, which r²SCAN+rVV10 in our DFT code relaxed, mostly from a learned potential's proposal. Each element's binding energies are tied to one measured line, so the functionals' agreement on their size shows little, and it's their changes between members that test them. The runs have a frozen core, and on our test molecules r²SCAN's 2p shifts of Al, Si, P and S were on average 6 to 7% larger than all-electron PySCF's, by up to 0.6 eV, and some metals' were off by as large a share or more. A small shift whose initial- and final-state parts nearly cancel can be off by a larger one. A member with unlike atoms of an element gives the sort that its note names. Unless the quantity names an element, that atom can be of another element from one member to the next, as the one that binds comes first. Outside metals each face has its own zero, its vacuum level, so a change of binding energy between faces includes that of their potentials, and spectra wouldn't show it as it stands. Members can differ in their site and coverage, and their own records have the known errors."], "members": [{"member": "MeOH", "note": "1s of C in MeOH, bonded to 3 H and O", "r²SCAN": 286.0, "RPBE": 285.96, "PBEsol": 285.83}, {"member": "EtOH", "note": "1s of C in EtOH, bonded to 2 H, O and C", "r²SCAN": 286.02, "RPBE": 285.99, "PBEsol": 285.9}, {"member": "iPrOH", "note": "1s of C in iPrOH, bonded to H, O and 2 C", "r²SCAN": 285.99, "RPBE": 285.97, "PBEsol": 285.93}, {"member": "tBuOH", "note": "1s of C in tBuOH, bonded to O and 3 C; its sort is unchecked against measurements", "r²SCAN": 286.44, "RPBE": 286.42, "PBEsol": 286.43}], "agreement": {"margin": 0.1, "all methods": {"on_each_member's_sign": {"agree": 4, "disagree": 0}, "on_each_pair's_order": {"agree": 3, "disagree": 0, "too_close_to_tell": 3}}, "RPBE against r²SCAN": {"on_each_member's_sign": {"agree": 4, "disagree": 0}, "on_each_pair's_order": {"agree": 3, "disagree": 0, "too_close_to_tell": 3}, "mean_difference": -0.0275, "mean_absolute_difference_as_percent_of_the_mean_size": 0.0, "mean_absolute_difference_in_changes_between_members_as_percent_of_their_mean_size": 5.1}, "PBEsol against r²SCAN": {"on_each_member's_sign": {"agree": 4, "disagree": 0}, "on_each_pair's_order": {"agree": 3, "disagree": 0, "too_close_to_tell": 3}, "mean_difference": -0.09, "mean_absolute_difference_as_percent_of_the_mean_size": 0.0, "mean_absolute_difference_in_changes_between_members_as_percent_of_their_mean_size": 39.4}}}]}